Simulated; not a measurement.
{"formula": "SrNi2(PO4)2", "space_group": "R-3", "property": "orbital make-up of the electronic states", "method": {"name": "r²SCAN+U (U = 2.4 eV on Ni), with Löwdin's projections of the states", "program": "our DFT code", "known_error": "In our tests on eleven compounds of Cr to Ni, VASP's U, which acts on other orbitals than our DFT code's, gave the d states 1 to 9 points more of the valence edge, in one made the lowest empty state another band's, and moved the d states' centre up by up to 0.4 eV and the anion's p down by up to 0.6 in the five where those were compared, while another choice of orbitals often changes a share by 10 to 60% of itself."}, "notes": ["Our DFT code projects the states on free atoms' orbitals, made orthogonal by Löwdin's method, and our own script averages over energy, so counts and shares are approximate.", "A shell's centre is the mean energy of the middle 80% of its filled states, over all its element's atoms, and its marks are the means around their 10% and 90% points. Its count includes its share of the bonds, so a formally empty shell has one too.", "What a shell has below the lowest energy that is counted, as in the 2s bands of N, O and F, is left out, so its count can be short.", "Energies are from the valence-band top, and states are counted down to −12 eV. A shell may have gaps between its marks, so its centre is a mean and needn't be a level. Weight in a distant band can pull a mark far out, and the centre too.", "The U lowers the filled states of the shell that it acts on and raises the empty ones, so these figures depend on its size.", "The shares of the highest filled and the lowest empty state are means over any states that are degenerate with them. Those within 0.3 eV can differ, since a flatter band nearby can outweigh that state.", "The rest of the states lies in shells that aren't named, such as most elements' outer s, or in no orbital, as between the atoms. Most metals' empty p shells aren't projected on, so their neighbours' counts and shares take in part of that weight.", "The empty d shell of Sr is projected on for the shares, and not for the counts.", "The d shell of Sr is wide enough to take in part of the neighbours' states, so its weight in the filled states can be too high.", "The remaining notes are on the crystal's structure and ground state.", "In our tests on oxides of divalent Mn or Ni, the gap in r²SCAN with a U was mostly too narrow, by up to 1.8 eV.", "r²SCAN+U can choose the wrong magnetic order, or give one to a crystal that really has none."], "caution": "The crystal's structure or ground state is in some doubt; see the notes after the results.", "values": {"filled_shells": {"Ni 3d": {"electrons_per_atom": 8.2, "centre_eV": -2.42, "lower_mark_eV": -5.1, "upper_mark_eV": -0.6}, "P 3p": {"electrons_per_atom": 1.1, "centre_eV": -5.17, "lower_mark_eV": -6.8, "upper_mark_eV": -2.2}, "O 2p": {"electrons_per_atom": 5.1, "centre_eV": -2.97, "lower_mark_eV": -6.7, "upper_mark_eV": -0.4}}, "shares_within_0.3_eV_of_the_valence_band_top_percent": {"O 2p": 77, "Ni 3d": 20, "Sr 4d": 1, "the rest": 2}, "shares_within_0.3_eV_of_the_conduction_band_bottom_percent": {"Ni 3d": 85, "O 2p": 9, "P 3p": 1, "the rest": 4}, "shares_of_the_highest_filled_state_percent": {"O 2p": 71, "Ni 3d": 27, "the rest": 2}, "shares_of_the_lowest_empty_state_percent": {"Ni 3d": 85, "O 2p": 8, "P 3p": 2, "the rest": 5}}, "structure": {"cell": {"a": 4.778, "c": 22.12}, "sites": [["Sr", "3a", 0, 0, 0], ["Ni", "6c", 0, 0, 0.1698], ["P", "6c", 0, 0, 0.4219], ["O", "6c", 0, 0, 0.3537], ["O", "18f", 0.0127, 0.3146, 0.5551]], "relaxed_in": "r²SCAN+U (U = 2.4 eV on Ni)", "starting_structure": "a calculated one from the Open Quantum Materials Database"}, "ground_state": {"method": "r²SCAN+U", "program": "our DFT code", "energy_above_hull_meV_per_atom": 0, "magnetic_order": "antiferromagnetic"}, "notes_on_the_results": {"notes": ["The remaining notes are on the crystal's structure and ground state.", "In rougher runs, whose k-points may differ, another magnetic order lies only 0.3 meV per Ni above the one that is given, and has a gap in r²SCAN+U that is about 0.3 eV narrower."]}, "run_times": {"this_property": ["Our DFT code, r²SCAN+U single point with density of states, 2 runs (13 atoms, 6×6×6 k-mesh, 14×14×14 k-mesh for the density of states, spin-polarised): 98 s to 2.2 min each on 16 vCPUs.", "Of these, the runs added for the analysis of the shells (methods run: r²SCAN+U) used 35 vCPU-minutes.", "Of these, the runs added for the analysis of the band edges (methods run: r²SCAN+U) used 26 vCPU-minutes.", "A calculation may also rest on runs that weren't added for it."]}}